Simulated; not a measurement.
{"formula": "Sc6MoO12", "space_group": "R-3", "property": "point defect", "of": {"defect": "Ni on Sc's site"}, "method": {"name": "r²SCAN supercell at one k-point, searched from several starting structures in PBEsol, corrected for its size, and set against HSE06's band edges", "program": "VASP 6.6.1, with our DFT code for the band edges and the permittivity, and pydefect 0.10.1 for the correction", "known_error": "Twenty-nine levels of Ti to Cu, nearly all in tetrahedral semiconductors, were 0.2 eV from measured ones on average, but both in gaps of over 3.5 eV were 0.8 too high; formation energies were 0.5 eV off for Schottky and Frenkel pairs, nearly all in halides, and a like calculation of neutral oxygen vacancies was 0.8 eV off."}, "notes": ["Charges from +3 to −3 were calculated, in a supercell of 114 atoms whose images lie 11.0 Å apart. There, at one mean-value k-point, away from Γ, VASP relaxed 36 defect structures with PBEsol, and then, with r²SCAN, the best at each charge that the defect held. A relaxation stops, often at its first step in the second functional, once it is predicted to gain under 4 meV more in the first or 8 meV in the second, and that gain is counted. One that runs out of steps may have up to 50 meV left. The size correction (after Kumagai and Oba) uses a static permittivity of 26 to 48 by axis.", "The remaining notes are on the crystal's structure and ground state.", "The gap in r²SCAN is typically 20 to 30% too narrow, by our tests."], "caution": "Some of these results are doubtful; see the notes after them.", "structure": {"cell": {"a": 9.228, "c": 8.729}, "sites": [["Sc", "18f", 0.0336, 0.2504, 0.6391], ["Mo", "3a", 0, 0, 0], ["O", "18f", 0.0251, 0.185, 0.8798], ["O", "18f", 0.0245, 0.217, 0.3946]], "relaxed_in": "r²SCAN", "starting_structure": "a calculated one from the Alexandria database"}, "values": {"stable_charges": null, "transition_levels": null, "formation_energy_with_fermi_level_at_valence_band_top_eV": null, "formation_energy_with_fermi_level_in_mid_gap_eV": null}, "ground_state": {"method": "r²SCAN", "program": "our DFT code", "energy_above_hull_meV_per_atom": 9, "magnetic_order": "none"}, "notes_on_the_results": {"notes": ["The band edges are HSE06's, by our DFT code, 3.8 eV apart. Aligned by the mean electrostatic potential, HSE06's valence-band top lies 0.66 eV below r²SCAN's, and its conduction-band bottom 0.33 eV above r²SCAN's, whose gap is 2.81 eV with the supercell's settings. Unless it is said below, a deep level stays put while those edges move, so its depth changes by that edge's shift.", "The defect's levels aren't settled, since at a charge of −3 a run didn't finish or didn't settle.", "The study goes on without counting those runs of the defect, so none of the numbers below is settled. As the Fermi level rises through the gap, the defect's charge goes from +3 to +1, then 0, then −1, then −2. (+3/+1) lies 0.78 eV above the valence-band top and 3.02 eV below the conduction-band bottom. It takes more than one electron at once (negative U), and there the charge +2 lies 0.39 eV higher. (+1/0) lies 1.27 eV above the valence-band top and 2.53 eV below the conduction-band bottom. (0/−1) lies 2.00 eV above the valence-band top and 1.79 eV below the conduction-band bottom. (−1/−2) lies 3.34 eV above the valence-band top and 0.46 eV below the conduction-band bottom.", "At a charge of −1, with two unpaired electrons and 84% of the atoms' spin on one Ni, it has 5 O at 1.95 to 2.13 Å, where Sc had 6 O at 2.03 to 2.21 Å (of which 1 O is now 2.77 Å away), and lies 0.3 Å off the site. At a charge of −2, with one unpaired electron and 88% of the atoms' spin on one Ni and one Mo, it has 5 O at 1.96 to 2.25 Å, where Sc had 6 O at 2.03 to 2.21 Å (of which 1 O is now 2.77 Å away), and lies 0.3 Å off the site. At a charge of 0, with one unpaired electron and 77% of the atoms' spin on one Ni, it has 5 O at 1.86 to 2.00 Å, where Sc had 6 O at 2.03 to 2.21 Å (of which 1 O is now 2.88 Å away), and lies 0.3 Å off the site. At a charge of +1, it has 5 O at 1.80 to 1.93 Å, where Sc had 6 O at 2.03 to 2.21 Å (of which 1 O is now 2.86 Å away), and lies 0.4 Å off the site. At a charge of +3, with two unpaired electrons and 56% of the atoms' spin on one Ni, it has 5 O at 1.81 to 1.93 Å, where Sc had 6 O at 2.03 to 2.21 Å (of which 1 O is now 2.45 Å away), and lies 0.4 Å off the site, and one O atom has moved 0.9 Å towards the defect's site, and two O have formed a bond of 1.49 Å.", "Formation energy, not settled: 1.03 eV with the Fermi level in mid-gap (−1.80 eV at the valence-band top and −1.22 eV at the conduction-band bottom), under the conditions of growth that favour the defect most, with chemical potentials, counted from the elements at 0 K, of −1.24 eV for Ni and −7.99 eV for Sc, in equilibrium with O₂ gas at 1000 K and 1 bar, solid Sc₂O₃ from the Materials Project, solid Sc₂Mo₃O₁₂ from the Materials Project and solid NiMoO₄ from the Materials Project. Where the energy is below zero, the defect would form until it had moved the Fermi level. These energies put the crystal 9 meV per atom above its competing phases of other formulas, which is within the functional's error, so it is taken as level with them, which narrows the chemical potentials' range or fixes them.", "At a charge of −1 the defect can capture a hole from the valence-band top, which frees 2.00 eV. Its luminescence isn't settled, since its levels aren't, so these numbers are only for information. The atoms then move, by 2.0 amu^½ Å in mass-weighted distance, and give 0.95 eV to phonons, so the emission peaks at 1.06 eV. Of that relaxation, 0.28 eV is the correction for the cell's size, mostly for the ions' polarisation beyond it. The motion and its forces are only those within the cell. By the forces that set off that motion, the phonons' mean energy is 62 meV, and so the Huang–Rhys factor is 15. That makes the band 0.57 eV wide at half its height in the cold, and 0.63 eV at 300 K. The two states' parabolas cross 0.30 eV up, which is the classical barrier to capture without light. Any error in HSE06's gap passes into these energies.", "At a charge of −3 at least one starting structure didn't settle, or rearranged the whole cell, and is left out. Where Ni has a partly filled d or f shell, its levels are less sure, since r²SCAN misplaces such a shell.", "These further numbers aren't settled. A state at a charge of −3 isn't counted, since a carrier is too loosely held for this method to be trusted on its energy. If it is counted, then by r²SCAN's own states, at +3, +2, +1, 0, −1, −2 and −3, (−2/−3) lies 0.13 eV below the conduction-band bottom. A carrier in a wide orbital is counted from its band edge there, and moves with it from r²SCAN to HSE06. The energy of so spread an electron depends on the cell. At its one k-point, the perfect crystal's lowest empty level lies 0.01 eV above the conduction-band bottom.", "No charge more positive than +3 was calculated, though it may reach one, so a level may be missing, and the formation energy too high. Only the nearest neighbours are listed, so longer bonds may be left out."]}, "run_times": {"this_property": ["Our DFT code, r²SCAN single point (19 atoms, 54 k-points): 12 s on 4 vCPUs (Intel Xeon 6975P-C).", "Our DFT code, HSE06 single point with band energies (19 atoms, 54 k-points, bands at 6 k-points): 1.7 min on 16 vCPUs (AMD EPYC).", "Our DFT code, r²SCAN single point with band energies (19 atoms, 100 k-points, bands at 4 k-points): 14 s on 4 vCPUs (Intel Xeon Platinum 8488C).", "Our DFT code, r²SCAN DFPT Γ-point phonons, permittivity and Born charges with their ground state (19 atoms, 81 k-points, further k-points of its own for the field's response): 41 s on 16 vCPUs (AMD EPYC).", "pydefect, finite-size charge corrections, 41 runs: 2 to 4 s each on 4 vCPUs, summing to 1.8 min.", "Its runs, timed or not, include those on the perfect crystal, and any on an element, but not those behind its hull of competing phases."]}}